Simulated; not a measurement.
{"formula": "NbMnGe", "space_group": "Pnma", "property": "orbital make-up of the electronic states", "method": {"name": "r²SCAN, with Löwdin's projections of the states", "program": "our DFT code", "known_error": "In our tests on 61 crystals, our DFT code and VASP agreed within 0.05 eV on a centre and 1 point on a share nine times in ten, but another choice of orbitals often changes a share by 10 to 60% of itself, and typically moves a centre by 0.1 eV, or by 0.3 for an early metal's d and 0.7 for a metal's p."}, "notes": ["Our DFT code projects the states on free atoms' orbitals, made orthogonal by Löwdin's method, and our own script averages over energy, so counts and shares are approximate.", "A shell's centre is the mean energy of the middle 80% of its filled states, over all its element's atoms, and its marks are the means around their 10% and 90% points. Its count includes its share of the bonds, so a formally empty shell has one too.", "Energies are from the Fermi level, and states are counted down to −12 eV, or −17 for Nb 4d, Ge 4s and Ge 4p. A shell may have gaps between its marks, so its centre is a mean and needn't be a level. Weight in a distant band can pull a mark far out, and the centre too.", "Densities of states are of both spins, and are converged to about 5%, except beside narrow peaks and in dips. Those at the Fermi level are averaged over about 0.1 eV, so beside a steep edge they take in its tail.", "The rest of the states lies in shells that aren't named, such as most elements' outer s, or in no orbital, as between the atoms. Most metals' empty p shells aren't projected on, so their neighbours' counts and shares take in part of that weight.", "The remaining notes are on the crystal's structure and ground state.", "r²SCAN can give a metal moments that are too large, or that the real one lacks, and can choose the wrong order."], "caution": "The crystal's structure or ground state is in some doubt; see the notes after the results.", "structure": {"cell": {"a": 6.456, "b": 3.63, "c": 7.712}, "sites": [["Nb", "4c", 0.0412, 0.25, 0.1773], ["Mn", "4c", 0.1368, 0.25, 0.5631], ["Ge", "4c", 0.2559, 0.25, 0.8715]], "relaxed_in": "r²SCAN", "starting_structure": "a calculated one from the Open Quantum Materials Database"}, "values": {"filled_shells": {"Nb 4d": {"electrons_per_atom": 4.4, "centre_eV": -2.56, "lower_mark_eV": -6.2, "upper_mark_eV": -0.7}, "Mn 3d": {"electrons_per_atom": 5.8, "centre_eV": -2.42, "lower_mark_eV": -4.4, "upper_mark_eV": -0.7}, "Ge 4s": {"electrons_per_atom": 1.3, "centre_eV": -9.9, "lower_mark_eV": -10.8, "upper_mark_eV": -6.9}, "Ge 4p": {"electrons_per_atom": 3.1, "centre_eV": -3.88, "lower_mark_eV": -5.8, "upper_mark_eV": -1.7}}, "states_at_the_fermi_level_per_eV_per_atom": 0.51, "mean_states_per_eV_per_atom_in_ranges_from_the_fermi_level": {"−1.5 to 0 eV": 0.69, "−0.3 to 0 eV": 0.39, "0 to 0.3 eV": 0.52, "0 to 1.5 eV": 0.69}, "shares_at_the_fermi_level_percent": {"Nb 4d": 45, "Mn 3d": 44, "Ge 4p": 7, "Ge 4s": 1, "the rest": 4}, "states_at_the_fermi_level_per_eV_per_atom_of_its_element": {"Nb 4d": 0.69, "Mn 3d": 0.67, "Ge 4s": 0.008, "Ge 4p": 0.1}}, "ground_state": {"method": "r²SCAN", "program": "our DFT code", "energy_above_hull_meV_per_atom": 16, "magnetic_order": "ferromagnetic", "kind_of_order_is_decided_in_this_method": false}, "notes_on_the_results": {"notes": ["Within 1.5 eV of the Fermi level the density of states, per eV and atom and averaged over about 0.1 eV, is highest (1.02) at −1.15 eV. Within 1.5 eV of the Fermi level it is lowest (0.34) at −0.25 eV.", "The remaining notes are on the crystal's structure and ground state.", "The crystal lies 16 meV per atom above another structure of this formula, in space group P-62m.", "The magnetic order is undecided, since the lowest states are too close to rank with confidence."]}, "run_times": {"this_property": ["Our DFT code, r²SCAN single point with density of states (12 atoms, 300 k-points, 1,620-point k-mesh for the density of states, spin-polarised): 78 s on 16 vCPUs (AMD EPYC)."]}}